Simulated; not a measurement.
{"formula": "HfZn2", "space_group": "P-62m", "property": "orbital make-up of the electronic states", "method": {"name": "r²SCAN, with Löwdin's projections of the states", "program": "our DFT code", "known_error": "In our tests on 61 crystals, our DFT code and VASP agreed within 0.05 eV on a centre and 1 point on a share nine times in ten, but another choice of orbitals often changes a share by 10 to 60% of itself, and typically moves a centre by 0.1 eV, or by 0.3 for an early metal's d and 0.7 for a metal's p."}, "notes": ["Our DFT code projects the states on free atoms' orbitals, made orthogonal by Löwdin's method, and our own script averages over energy, so counts and shares are approximate.", "A shell's centre is the mean energy of the middle 80% of its filled states, over all its element's atoms, and its marks are the means around their 10% and 90% points. Its count includes its share of the bonds, so a formally empty shell has one too.", "In our tests against measurement (in arXiv:1505.05245 and arXiv:2007.11150), r²SCAN put the d states of Zn and Cd 1.6 to 3.2 eV too high.", "Energies are from the Fermi level, and states are counted down to −17 eV. A shell may have gaps between its marks, so its centre is a mean and needn't be a level. Weight in a distant band can pull a mark far out, and the centre too.", "Densities of states are of both spins, and are converged to about 5%, except beside narrow peaks and in dips. Those at the Fermi level are averaged over about 0.1 eV, so beside a steep edge they take in its tail.", "The rest of the states lies in shells that aren't named, such as most elements' outer s, or in no orbital, as between the atoms. Most metals' empty p shells aren't projected on, so their neighbours' counts and shares take in part of that weight.", "These states are calculated without spin–orbit coupling, which would split Hf 5d."], "structure": {"cell": {"a": 6.482, "c": 4.038}, "sites": [["Hf", "3f", 0.4366, 0, 0], ["Zn", "1a", 0, 0, 0], ["Zn", "2d", "1/3", "2/3", 0.5], ["Zn", "3g", 0.7592, 0, 0.5]], "relaxed_in": "r²SCAN", "starting_structure": "a calculated one from the Alexandria database"}, "values": {"filled_shells": {"Hf 5d": {"electrons_per_atom": 3.6, "centre_eV": -2.1, "lower_mark_eV": -6.2, "upper_mark_eV": -0.5}, "Zn 3d": {"electrons_per_atom": 9.9, "centre_eV": -7.59, "lower_mark_eV": -8.2, "upper_mark_eV": -7.0}}, "states_at_the_fermi_level_per_eV_per_atom": 0.17, "mean_states_per_eV_per_atom_in_ranges_from_the_fermi_level": {"−1.5 to 0 eV": 0.57, "−0.3 to 0 eV": 0.24, "0 to 0.3 eV": 0.2, "0 to 1.5 eV": 0.44}, "shares_at_the_fermi_level_percent": {"Hf 5d": 79, "Zn 3d": 2, "the rest": 19}, "states_at_the_fermi_level_per_eV_per_atom_of_its_element": {"Hf 5d": 0.4, "Zn 3d": 0.006}}, "ground_state": {"method": "r²SCAN", "program": "our DFT code", "energy_above_hull_meV_per_atom": 0, "magnetic_order": "none"}, "notes_on_the_results": {"notes": ["Within 1.5 eV of the Fermi level the density of states, per eV and atom and averaged over about 0.1 eV, is highest (0.84) at +0.70 eV. It stays above half of that from +0.43 to +0.93 eV. Within 1.5 eV of the Fermi level it is lowest (0.16) at +0.10 eV."]}, "run_times": {"this_property": ["Our DFT code, r²SCAN single point with density of states (9 atoms, 441 k-points, 2,304-point k-mesh for the density of states): 21 s on 16 vCPUs (AMD EPYC)."]}}